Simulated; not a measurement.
{"formula": "Y4Ga3", "space_group": "R-3", "property": "electric field gradients and quadrupole couplings", "method": {"name": "r²SCAN", "program": "dft", "known_error": "In our tests on 74 crystals, none a known magnet or with a U, 83 quadrupole couplings lay typically 10% from the measured ones, but small ones can be far off, and in four salts with nearly degenerate d orbitals Fe's Mössbauer splittings were mostly 1.6 to 3 times too large."}, "notes": ["The gradients are for atoms at rest. Vzz is the tensor's principal value of largest size. A coupling is the size of eQVzz/h, for the isotope's tabulated quadrupole moment Q (Stone, IAEA, INDC(NDS)-0833, 2021). A site's number counts its element's sites in the structure's order.", "The gradients are those of the magnetic state, whose order, uneven filling of the orbitals or slight distortion can give a site a gradient or an asymmetry that the structure's symmetry forbids. Where it makes a site's atoms differ, the largest is given. An NQR line leaves out the hyperfine field of that order, which would split it."], "caution": "Some of these results are doubtful; see the notes after them.", "structure": {"cell": {"a": 13.463, "c": 6.472}, "sites": [["Y", "3a", 0, 0, 0], ["Y", "3b", 0, 0, 0.5], ["Y", "18f", 0.0566, 0.2588, 0.1741], ["Ga", "18f", 0.0479, 0.2184, 0.712]], "relaxed_in": "r²SCAN", "starting_structure": "a calculated one from the Alexandria database"}, "values": {"sites": {"Y1": {"Vzz_1e21_V_per_m2": 0.93, "asymmetry": 0.0}, "Y2": {"Vzz_1e21_V_per_m2": 1.4, "asymmetry": 0.0}, "Y3": {"Vzz_1e21_V_per_m2": 2.81, "asymmetry": 0.49}, "Ga": {"Vzz_1e21_V_per_m2": 4.34, "asymmetry": 0.58, "Vzz_axis": "at 40° to its shortest bond (to Y)", "isotope": "69Ga", "quadrupole_coupling_size_MHz": 17.9, "highest_NQR_line_MHz": 9.46}}}, "ground_state": {"method": "r²SCAN", "program": "dft", "energy_above_hull_meV_per_atom": 136, "magnetic_order": "antiferromagnetic", "kind_of_order_is_decided_in_this_method": false}, "notes_on_the_results": {"notes": ["By Löwdin's projections, Ga's p orbital along the axis of Vzz holds 0.75 electrons, and the two across it 0.87 each on average. These counts move charge from anions to cations, so they compare only between sites with like neighbours, and to about 0.03 electron. In our tests an imbalance of under 0.2 electron followed the gradient poorly.", "At Y1, Y2 and Y3, a coarser mesh of k-points may change the gradient by up to a quarter, or by 0.04 × 10²¹ V/m² where it is small.", "The remaining notes are on the crystal's structure and ground state.", "Started from a learned potential's guess instead, DFT relaxes the crystal into another form, with space group R-3 and 25.44 Å³ per atom, which is 49 meV per atom lower, and which the energy above the hull doesn't count.", "Only some starts reach its moments, and DFT often gives such a metal moments that the real one lacks, so this one's may not be real."]}, "run_times": {"this_property": ["r²SCAN single point with electric field gradients, 2 runs (28 atoms, spin-polarised): 2.3 min (100 k-points) and 3.9 min (160 k-points) on 16 vCPUs (Intel Xeon).", "r²SCAN single point (28 atoms, 160 k-points, spin-polarised): 4.7 min on 16 vCPUs (Intel Xeon).", "Together these used 2.9 vCPU-hours."]}}